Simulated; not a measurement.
{"formula": "Ca3BiP", "space_group": "C2/c", "property": "band gap", "method": {"name": "HSE06, without phonons or spin–orbit coupling, but for the values that name the coupling", "program": "dft", "known_error": "In our tests on 56 compounds of Tl, Pb or Bi, HSE06 without spin–orbit coupling missed the measured gap by 0.5 eV on average, and was usually too wide."}, "notes": ["The change that spin–orbit coupling makes to the gap is from HSE06 made self-consistent with it.", "In our tests on 16 gaps under 4 eV, HSE06 with the coupling was 0.2 eV narrower than measured on average, and it can be 1 eV narrower in an ionic crystal."], "caution": "The crystal's structure or ground state is in some doubt; see the notes after the results.", "values": {"band_gap_eV": 1.42, "gap_type": "direct", "valence_top_at": "Γ", "conduction_bottom_at": "Γ", "least_direct_gap_eV": 1.42, "band_gap_with_spin_orbit_eV": 1.04, "least_direct_gap_with_spin_orbit_eV": 1.04}, "structure": {"cell": {"a": 13.306, "b": 7.585, "c": 13.103, "beta": 109.11}, "sites": [["Ca", "8f", 0.0771, 0.2338, 0.0764], ["Ca", "8f", 0.1493, 0.4703, 0.8309], ["Ca", "8f", 0.1596, 0.0326, 0.3642], ["Bi", "8f", 0.1328, 0.2096, 0.6295], ["P", "4c", 0.25, 0.25, 0], ["P", "4e", 0, 0.2682, 0.25]], "relaxed_in": "r²SCAN+rVV10", "starting_structure": "a calculated one from the Alexandria database"}, "ground_state": {"method": "r²SCAN+rVV10", "program": "dft", "energy_above_hull_meV_per_atom": 23, "band_gap_eV": 1.36, "band_gap_with_spin_orbit_eV": 1.04, "magnetic_order": "none"}, "notes_on_the_results": {"notes": ["The remaining notes are on the crystal's structure and ground state.", "The crystal lies 23 meV per atom above another structure of this formula, one from OQMD in space group Pnma."]}, "run_times": {"this_property": ["HSE06 single point with band energies (20 atoms, 24 k-points, bands at 3 k-points): 34 s on 32 vCPUs (Intel Xeon).", "HSE06 single point (20 atoms, 9 k-points): 12 s on 16 vCPUs (Intel Xeon).", "HSE06+SOC single point (20 atoms, 9 k-points): 54 s on 32 vCPUs (Intel Xeon).", "Together these used 50 vCPU-minutes."]}}